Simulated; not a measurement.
{"formula": "NiRhCu14", "space_group": "Amm2", "property": "orbital make-up of the electronic states", "method": {"name": "r²SCAN, with Löwdin's projections of the states", "program": "our DFT code", "known_error": "In our tests on 61 crystals, our DFT code and VASP agreed within 0.05 eV on a centre and 1 point on a share nine times in ten, but another choice of orbitals often changes a share by 10 to 60% of itself, and typically moves a centre by 0.1 eV, or by 0.3 for an early metal's d and 0.7 for a metal's p."}, "notes": ["Our DFT code projects the states on free atoms' orbitals, made orthogonal by Löwdin's method, and our own script averages over energy, so counts and shares are approximate.", "A shell's centre is the mean energy of the middle 80% of its filled states, over all its element's atoms, and its marks are the means around their 10% and 90% points. Its count includes its share of the bonds, so a formally empty shell has one too.", "Energies are from the Fermi level, and states are counted down to −12 eV. A shell may have gaps between its marks, so its centre is a mean and needn't be a level. Weight in a distant band can pull a mark far out, and the centre too.", "Densities of states are of both spins, and are converged to about 5%, except beside narrow peaks and in dips. Those at the Fermi level are averaged over about 0.1 eV, so beside a steep edge they take in its tail."], "caution": "Some of these results are doubtful; see the notes after them.", "values": {"filled_shells": {"Ni 3d": {"electrons_per_atom": 8.9, "centre_eV": -1.45, "lower_mark_eV": -3.6, "upper_mark_eV": -0.4}, "Rh 4d": {"electrons_per_atom": 8.6, "centre_eV": -2.47, "lower_mark_eV": -5.0, "upper_mark_eV": -0.5}, "Cu 3d": {"electrons_per_atom": 9.8, "centre_eV": -2.96, "lower_mark_eV": -4.5, "upper_mark_eV": -1.6}}, "states_at_the_fermi_level_per_eV_per_atom": 0.44, "mean_states_per_eV_per_atom_in_ranges_from_the_fermi_level": {"−1.5 to 0 eV": 0.87, "−0.3 to 0 eV": 0.52, "0 to 0.3 eV": 0.41, "0 to 1.5 eV": 0.3}, "shares_at_the_fermi_level_percent": {"Cu 3d": 26, "Ni 3d": 18, "Rh 4d": 16, "the rest": 40}, "states_at_the_fermi_level_per_eV_per_atom_of_its_element": {"Ni 3d": 1.29, "Rh 4d": 1.17, "Cu 3d": 0.13}}, "structure": {"cell": {"a": 8.294, "b": 5.079, "c": 8.78}, "sites": [["Ni", "2a", 0, 0, 0], ["Rh", "2a", 0, 0, 0.4983], ["Cu", "2b", 0.5, 0, 0.1638], ["Cu", "2b", 0.5, 0, 0.6645], ["Cu", "4c", 0.248, 0, 0.831], ["Cu", "4c", 0.2535, 0, 0.3295], ["Cu", "4d", 0, 0.2485, 0.2477], ["Cu", "4e", 0.5, 0.2486, 0.913], ["Cu", "8f", 0.2523, 0.2476, 0.0806]], "relaxed_in": "r²SCAN", "starting_structure": "a calculated one from the Alexandria database"}, "ground_state": {"method": "r²SCAN", "program": "our DFT code", "energy_above_hull_meV_per_atom": 19, "magnetic_order": "none"}, "notes_on_the_results": {"notes": ["Within 1.5 eV of the Fermi level the density of states, per eV and atom and averaged over about 0.1 eV, is highest (1.33) at the lower end of that range. Within 1.5 eV of the Fermi level it is lowest (0.22) at +0.90 eV.", "The rest of the states lies in shells that aren't named, such as most elements' outer s, or in no orbital, as between the atoms. At the Fermi level it is so large that the named shells are a poor description. Most metals' empty p shells aren't projected on, so their neighbours' counts and shares take in part of that weight."]}, "run_times": {"this_property": ["Our DFT code, r²SCAN single point with density of states (16 atoms, 320 k-points, 1,800-point k-mesh for the density of states): 4.2 min on 16 vCPUs (Intel Xeon)."]}}